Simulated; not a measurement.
{"formula": "ScRuIn2", "space_group": "Cmcm", "property": "relaxed structure and formation energy", "method": {"name": "r²SCAN", "program": "dft", "known_error": "On alloys and other crystals with few anions or none in our tests, it missed measured formation enthalpies by 0.05 eV per atom and volumes by 1.5% on average. Its competing phases and elements may have used any of our builds. Put on one zero, their energies agreed within 0.13 meV per atom in nine of ten, but about one magnetic run in fifty ended in another state."}, "notes": ["A learned potential took the relaxation's first steps, and DFT finished it. No distortion of lower symmetry was looked for, except any that an order of spins or orbitals brings, so the crystal may be unstable against one.", "The hull is built from a list of measured and predicted phases of these elements, in the same method. Most of those were relaxed by a learned potential and then loosely by DFT, which in a few left the potential's cell as it was.", "In our tests the cohesive energies of 22 transition metals missed by 0.4 eV per atom on average, and a compound carries its elements' errors in proportion.", "The states at the Fermi level are averaged over about 0.1 eV.", "The formation energy is relative to hcp Sc (ferromagnetic in r²SCAN, unlike the real metal; the moments lower that metal by about 40 meV per Sc atom), hcp Ru and tetragonal In."], "structure": {"cell": {"a": 3.332, "b": 10.494, "c": 9.057}, "sites": [["Sc", "4c", 0, 0.063, 0.25], ["Ru", "4c", 0, 0.7623, 0.25], ["In", "8f", 0, 0.3635, 0.0379]], "relaxed_in": "r²SCAN", "before_relaxation": {"source": "a calculated one from the Alexandria database", "space_group": "Cmcm", "cell": {"a": 3.331, "b": 10.604, "c": 9.118}, "sites": [["Sc", "4c", 0, 0.062, 0.25], ["Ru", "4c", 0, 0.7607, 0.25], ["In", "8f", 0, 0.3643, 0.0375]]}}, "values": {"formation_energy_eV_per_atom": -0.383, "energy_above_hull_meV_per_atom": 66, "cohesive_energy_eV_per_atom": 4.16, "band_gap_eV": 0.0, "states_at_fermi_level_per_eV_per_atom": 0.41, "unenhanced_sommerfeld_coefficient_mJ_per_K2_per_mol_of_atoms": 0.97, "density_g_per_cm3": 7.88, "volume_Å3_per_atom": 19.79, "magnetic_order": "none", "dimensions_of_bonding": 3, "is_polar": false, "nearest_neighbours_Å": {"Sc–Ru": 2.67, "Ru–In": 2.76}, "neighbours": {"Sc": "3 Ru (2 at 2.67 and 1 at 3.16 Å, the nearest two 77° apart), 8 In (4 at 3.19 and 4 at 3.29 Å) and 2 Sc at 3.33 Å", "Ru": "3 Sc (2 at 2.67 and 1 at 3.16 Å) and 6 In (4 at 2.76 and 2 at 2.92 Å)", "In": "3 Ru (2 at 2.76 and 1 at 2.92 Å), 5 In (1 at 2.94, 2 at 2.99 and 2 at 3.33 Å) and 4 Sc (2 at 3.19 and 2 at 3.29 Å)"}, "shortest_distances_of_other_pairs_Å": {"Ru–Ru": 3.33}, "lowest_mixture_of_other_formulas": [{"formula": "RuIn3", "space_group": "P4_2/mnm", "share_of_atoms": 0.5, "formation_energy_eV_per_atom": -0.243, "structure_is_from": "the Materials Project"}, {"formula": "Sc2RuIn", "space_group": "P4/mmm", "share_of_atoms": 0.5, "formation_energy_eV_per_atom": -0.655}], "energy_above_that_mixture_meV_per_atom": 66}, "notes_on_the_results": {"notes": ["Another structure of this formula, one built by analogy in space group Fm-3m, lies 59 meV per atom above the crystal.", "No lower state came from starting with parallel or opposed spins."]}, "run_times": {"relaxation_and_ground_state": ["The learned potential PET-MAD, first guess at the structure, which DFT may not use (8 atoms): 12 s on 4 vCPUs (AMD EPYC).", "r²SCAN single point, 7 runs (8 atoms): from 11 s (192 k-points, light settings) to 22 s (192 k-points, spin-polarised, light settings) on 4 vCPUs (AMD EPYC), summing to 1.9 min.", "r²SCAN single point, 4 runs (16 atoms, 96 k-points, spin-polarised, light settings): 11 to 18 s each on 16 vCPUs (AMD EPYC), summing to 57 s.", "r²SCAN relaxation, 2 runs (8 atoms): 12 s (288 k-points, 6 steps) and 12 s (576 k-points, 4 steps) on 16 vCPUs (AMD EPYC).", "r²SCAN single point with band energies (8 atoms, 288 k-points, bands at 238 k-points): 12 s on 16 vCPUs (AMD EPYC).", "Together these used 33 vCPU-minutes."]}}